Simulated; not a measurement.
{"formula": "Mg2Si", "space_group": "Pnma", "property": "relaxed structure and formation energy", "method": {"name": "r²SCAN", "program": "dft", "known_error": "On alloys and other crystals with few anions or none in our tests, it missed measured formation enthalpies by 0.05 eV per atom and volumes by 1.5% on average."}, "notes": ["A learned potential took the relaxation's first steps, and DFT finished it. No distortion of lower symmetry was looked for, except any that an order of spins or orbitals brings, so the crystal may be unstable against one.", "The hull is built from a list of measured and predicted phases of these elements, in the same method. Most of those were relaxed by a learned potential and then loosely by DFT, which in a few left the potential's cell as it was.", "The states at the Fermi level are averaged over about 0.1 eV.", "A label such as Mg1 counts that element's sites, in the structure's order.", "The formation energy is relative to hcp Mg and diamond Si.", "The relaxed crystal is itself among the listed phases, one from the Materials Project."], "structure": {"cell": {"a": 6.993, "b": 4.197, "c": 7.992}, "sites": [["Mg", "4c", 0.0315, 0.25, 0.1661], ["Mg", "4c", 0.1402, 0.25, 0.5612], ["Si", "4c", 0.253, 0.25, 0.8759]], "relaxed_in": "r²SCAN", "before_relaxation": {"source": "a calculated one from the Open Quantum Materials Database", "space_group": "Pnma", "cell": {"a": 7.02, "b": 4.192, "c": 8.032}, "sites": [["Mg", "4c", 0.0331, 0.25, 0.1655], ["Mg", "4c", 0.1396, 0.25, 0.5611], ["Si", "4c", 0.2531, 0.25, 0.8741]]}}, "values": {"formation_energy_eV_per_atom": -0.115, "energy_above_hull_meV_per_atom": 89, "cohesive_energy_eV_per_atom": 2.81, "band_gap_eV": 0.0, "states_at_fermi_level_per_eV_per_atom": 0.12, "unenhanced_sommerfeld_coefficient_mJ_per_K2_per_mol_of_atoms": 0.29, "density_g_per_cm3": 2.17, "volume_Å3_per_atom": 19.55, "magnetic_order": "none", "dimensions_of_bonding": 3, "is_polar": false, "nearest_neighbours_Å": {"Mg–Si": 2.64}, "neighbours": {"Mg1": "5 Si (1 at 2.79, 2 at 2.91 and 2 at 3.08 Å) and 8 Mg at 3.22 to 3.41 Å", "Mg2": "4 Si (1 at 2.64, 2 at 2.67 and 1 at 2.75 Å) and 8 Mg at 3.03 to 3.28 Å", "Si": "9 Mg at 2.64 to 3.08 Å"}, "lowest_mixture_of_other_formulas": [{"formula": "Mg9Si5", "space_group": "P6_3/m", "share_of_atoms": 0.933, "formation_energy_eV_per_atom": -0.127, "structure_is_from": "the Materials Project"}, {"formula": "Mg", "share_of_atoms": 0.067}], "energy_above_that_mixture_meV_per_atom": 3}, "measured": ["Measured on Mg2Si (Fm-3m): band gap 0.77 eV (extrapolated to 0 K).", "Measured on Mg2Si (antifluorite, Fm-3m): band gap 0.77 eV (0 K, indirect).", "Measured on Mg2Si (CaF2 type, Fm-3m): density 1.988 g/cm³.", "Measured on Mg2Si (antifluorite, Fm-3m): density 1.99 g/cm³.", "Measured on Mg2Si (Fm-3m): density 1.94 g/cm³ (300 K).", "Measured on Mg2Si (Fm-3m): formation enthalpy -67 kJ/mol.", "Measured on Mg2Si (cubic, Fm-3m): formation enthalpy -63.59 kJ/mol, or -0.2197 eV/atom.", "Measured on Mg2Si (Fm-3m): volume 21.22 Å³/atom (diffraction)."], "notes_on_the_results": {"notes": ["The crystal lies 89 meV per atom above another structure of this formula, a measured one (COD 1537740) in space group Fm-3m. That structure has a formation energy of −0.204 eV per atom and 21.2 Å³ per atom, and is listed with 3 atoms in its primitive cell. On its own mesh of k-points, that structure's gap is 0.5 eV in r²SCAN (a full calculation, which looks between those k-points, may find it up to 1 eV narrower, or closed).", "No moments survive from a start with parallel spins.", "Its electrons could fill whole bands, but these overlap the next by at least 0.92 eV."]}, "run_times": {"relaxation_and_ground_state": ["r²SCAN single point, 3 runs (12 atoms): from 6 s (144 k-points, light settings) to 22 s (54 k-points, spin-polarised) on 4 vCPUs (Intel Xeon), summing to 45 s.", "r²SCAN single point (12 atoms, 400 k-points): 12 s on 16 vCPUs (Intel Xeon).", "r²SCAN relaxation (12 atoms, 168 k-points, 4 steps): 8 s on 16 vCPUs (Intel Xeon).", "r²SCAN single point with band energies (12 atoms, 200 k-points, bands at 184 k-points): 10 s on 16 vCPUs (Intel Xeon).", "Together these used 11 vCPU-minutes."]}}